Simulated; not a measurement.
{"formula": "YPuNBr3", "space_group": "C2/m", "property": "band gap", "method": {"name": "HSE06, without phonons or spin–orbit coupling", "program": "dft", "known_error": "We have no test on such magnets, and in our tests on four magnetic dioxides of actinides HSE06 missed the measured gap by 0.3 eV on average."}, "notes": ["Spin–orbit coupling, which is left out, splits a partly filled f shell, and may change this gap markedly.", "Coordinates of k are in the reciprocal axes of the conventional cell.", "The remaining notes are on the crystal's structure and ground state.", "A partly filled 5f shell has several states in r²SCAN, and a calculation can end in one that is up to 0.1 eV per atom above the lowest, with another gap and another ranking of the magnetic orders.", "r²SCAN puts the filled 5f levels of plutonium too high and the empty ones too low, so the real gap may be much wider than r²SCAN's, as it was by 1.5 to 2 eV in our tests of three dioxides.", "r²SCAN+rVV10 can choose the wrong magnetic order, or give one to a crystal that really has none."], "caution": "The crystal's structure or ground state is in some doubt; see the notes after the results.", "values": {"band_gap_eV": 2.07, "gap_type": "indirect", "valence_top_at": "zone-boundary point k = (0.5, 0.5, −0.5)", "conduction_bottom_at": "zone-boundary point k = (1, 0, 0)", "least_direct_gap_eV": 2.38, "least_direct_gap_at": "zone-boundary point k = (1, 0, 0)", "band_gap_with_spin_orbit_eV": null}, "structure": {"cell": {"a": 16.92, "b": 3.889, "c": 11.074, "beta": 120.72}, "sites": [["Y", "4i", 0.0812, 0, 0.4547], ["Pu", "4i", 0.367, 0, 0.2147], ["N", "4i", 0.0729, 0, 0.6522], ["Br", "4i", 0.1593, 0, 0.0163], ["Br", "4i", 0.2763, 0, 0.3861], ["Br", "4i", 0.4475, 0, 0.757]], "relaxed_in": "r²SCAN+rVV10", "starting_structure": "a calculated one from the Open Quantum Materials Database"}, "ground_state": {"method": "r²SCAN+rVV10", "program": "dft", "energy_above_hull_meV_per_atom": 11, "band_gap_eV": 0.61, "band_gap_with_spin_orbit_eV": 0.43, "magnetic_order": "antiferromagnetic"}, "notes_on_the_results": {"notes": ["HSE06 with spin–orbit coupling isn't set up here for magnets. The change that the coupling makes in r²SCAN+rVV10 would leave a gap of 1.89 eV, but what it does to this partly filled shell there needn't hold in HSE06.", "The remaining notes are on the crystal's structure and ground state.", "The ground state's moments on plutonium are the spins alone, without the orbital moments that spin–orbit coupling brings. The real moments on plutonium, and their order, may be quite different, or they may vanish.", "Against the structure on which the magnetic orders were first compared, the lowest one's relaxation strains the crystal by up to 1.0% and shifts atoms by up to 0.05 Å."]}, "run_times": {"this_property": ["HSE06 single point with band energies, 2 runs (12 atoms, 24 k-points, bands at 3 k-points, spin-polarised): 6.0 to 9.7 min each on 16 vCPUs (Intel Xeon).", "PBEsol+U single point, 2 runs (12 atoms, 12 k-points, spin-polarised): 17 s to 2.9 min each on 4 vCPUs (Intel Xeon).", "PBEsol+U search for the lowest filling of the orbitals (12 atoms, 12 k-points, spin-polarised, light settings): 2.6 min on 4 vCPUs (Intel Xeon).", "Together these used 4.6 vCPU-hours."]}}